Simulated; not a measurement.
{"formula": "Sn6SiO8", "space_group": "P6_3mc", "property": "large polarons", "method": {"name": "r²SCAN, by Fröhlich's model and Feynman's solution of it, from the band masses, the Born charges and the vibrations at Γ", "program": "dft", "known_error": "In our tests on six simple semiconductors and halides, the electrons' coupling lay within 20% of the value that follows from measurements in five (listed by Devreese, arXiv:cond-mat/0004497) and was half of it in CuCl (whose measured phonon we took from memory), and holes, edges of d or f bands and compounds of Pb, Bi or Po weren't tested."}, "notes": ["The values leave out spin–orbit coupling.", "The remaining notes are on the crystal's structure and ground state.", "The gap in r²SCAN is typically 20 to 30% too narrow, by our tests."], "caution": "Some of these results are doubtful; see the notes after them.", "structure": {"cell": {"a": 7.321, "c": 11.847}, "sites": [["Sn", "6c", 0.1723, 0.8277, 0], ["Sn", "6c", 0.4941, 0.5059, 0.2424], ["Si", "2b", "1/3", "2/3", 0.499], ["O", "2b", "1/3", "2/3", 0.3601], ["O", "2b", "1/3", "2/3", 0.9782], ["O", "6c", 0.1933, 0.8067, 0.1744], ["O", "6c", 0.4559, 0.5441, 0.546]], "relaxed_in": "r²SCAN", "starting_structure": "a measured one from the Crystallography Open Database"}, "values": {"electron_frohlich_coupling": null, "electron_polaron_binding_meV": null, "electron_polaron_mass_m_e": null, "hole_frohlich_coupling": null, "hole_polaron_binding_meV": null, "hole_polaron_mass_m_e": null, "mean_longitudinal_polar_phonon_meV": null}, "ground_state": {"method": "r²SCAN", "program": "dft", "energy_above_hull_meV_per_atom": 45, "magnetic_order": "none"}, "notes_on_the_results": {"notes": ["A vibration at Γ is imaginary, at 90i cm⁻¹, so the crystal would distort. That vibration's kinetic energy is 62% Sn and 38% O. The model can't be solved with that vibration. ε∞, which doesn't depend on the vibrations, is 5.13."]}, "run_times": {"this_property": ["r²SCAN DFPT Γ-point phonons, permittivity and Born charges with their ground state (30 atoms, 48 k-points, 144-point k-mesh for the field's response in a reduced basis): 40 min on 16 vCPUs (Intel Xeon).", "r²SCAN single point with band energies (30 atoms, 32 k-points, bands at 49 k-points): 27 s on 16 vCPUs (AMD EPYC).", "r²SCAN single point with band energies, 2 runs (30 atoms, 32 k-points, bands at 3 k-points): 55 s each on 4 vCPUs (Intel Xeon).", "Together these used 11 vCPU-hours."]}}